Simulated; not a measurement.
{"formula": "C10H12CdN4O4", "space_group": "P-1", "property": "point defect", "of": {"defect": "H vacancy", "site": ["H", "2i", 0.3183, 0.5534, 0.2013]}, "method": {"name": "DD-RSH-CAM supercell at one k-point, with the atoms held where r²SCAN+rVV10 left them after a search in PBEsol, and corrected for its size", "program": "VASP 6.6.1, with our DFT code for the band gap and the permittivities, and pydefect 0.10.1 for the correction"}, "notes": ["In our tests on nine oxides of Zn, Cd or main-group metals, DD-RSH-CAM's gap was always wider than the measured one, by 0.7 eV on average. So this gap may be too wide, and levels may lie nearer one edge or both than is given.", "The remaining notes are on the crystal's structure and ground state.", "The gap in r²SCAN+rVV10 is typically 20 to 30% too narrow, by our tests."], "caution": "Some of these results are doubtful; see the notes after them.", "values": {"host_band_gap_eV": 6.76, "stable_charges": [1, 0, -1], "transition_levels": [{"charges": "+1/0", "above_valence_band_eV": 3.65, "below_conduction_band_eV": 3.11}, {"charges": "0/-1", "above_valence_band_eV": 3.97, "below_conduction_band_eV": 2.79}]}, "structure": {"cell": {"a": 5.011, "b": 6.731, "c": 10.36, "alpha": 74.21, "beta": 84.81, "gamma": 68.72}, "sites": [["Cd", "1a", 0, 0, 0], ["C", "2i", 0.0427, 0.0159, 0.4304], ["C", "2i", 0.0324, 0.0615, 0.669], ["C", "2i", 0.2157, 0.133, 0.3636], ["C", "2i", 0.3647, 0.319, 0.9058], ["C", "2i", 0.456, 0.4723, 0.7907], ["O", "2i", 0.133, 0.2934, 0.8931], ["O", "2i", 0.4786, 0.7725, 0.9891], ["N", "2i", 0.0842, 0.0047, 0.2141], ["N", "2i", 0.2334, 0.1225, 0.2355], ["H", "2i", 0.1632, 0.1607, 0.6626], ["H", "2i", 0.3289, 0.6403, 0.7959], ["H", "2i", 0.3246, 0.2211, 0.3983], ["H", "2i", 0.3483, 0.1813, 0.1542], ["H", "2i", 0.3183, 0.5534, 0.2013], ["H", "2i", 0.5922, 0.5469, 0.3049]], "relaxed_in": "r²SCAN+rVV10", "starting_structure": "a measured one from the Crystallography Open Database"}, "ground_state": {"method": "r²SCAN+rVV10", "program": "our DFT code", "energy_above_hull_meV_per_atom": 179, "magnetic_order": "none"}, "notes_on_the_results": {"notes": ["Charges from +3 to −1 were calculated, in a supercell of 93 atoms whose images lie 9.7 Å apart. There, at one mean-value k-point, away from Γ, VASP relaxed 13 defect structures with PBEsol, and then, with r²SCAN+rVV10, the best at each charge that the defect held. A relaxation stops, often at its first step in the second functional, once it is predicted to gain under 4 meV more in the first or 8 meV in the second, and that gain is counted. One that runs out of steps may have up to 50 meV left. The size correction (after Kumagai and Oba) uses a static permittivity of 3.1 to 4.7 by axis. Of two sites it is on the one that is lowest at a charge of +1, by 1.90 eV in PBEsol. Its other charges were started only there, and on another site its levels may differ. Of the six sites that H has, only three were calculated.", "VASP then ran DD-RSH-CAM on three of the defect's structures and on the perfect cell, with the atoms held. Those are the states that were stable in r²SCAN or might become so, and the hybrid hasn't tested any other charge. The valence-band top is the perfect cell's highest level, moved by r²SCAN's step from its k-point to the true top, and the gap of 6.8 eV is DD-RSH-CAM's by our DFT code. DD-RSH-CAM's share of exact exchange falls from 100% at short range to 38% at long range, which is the inverse of the crystal's electronic permittivity, and is half way between at 0.4 Å.", "As the Fermi level rises through the gap, the defect's charge goes from +1 to 0, then −1. (+1/0) lies 3.65 eV above the valence-band top and 3.11 eV below the conduction-band bottom. (0/−1) lies 3.97 eV above the valence-band top and 2.79 eV below the conduction-band bottom.", "Counting from the valence-band top, the study from r²SCAN+rVV10's energies, in HSE06's gap of 4.9 eV, has (+1/0) at 2.36 eV; (0/−1) at 2.81 eV. That puts (+1/0) 2.57 eV and (0/−1) 2.12 eV below HSE06's conduction-band bottom.", "At a charge of +1, one H atom nearby moves 2.5 Å, to lie between two empty sites, and then has 1 C at 1.08 Å, while 2 other H atoms move 1.5 to 1.6 Å, and 4 atoms have between them formed 1 H–O bond of 1.05 Å and 1 C–N bond of 1.46 Å. At a charge of 0, with one unpaired electron and 67% of the atoms' spin on one C, one H atom nearby moves 1.7 Å, into the empty site (so that the vacancy is then on that atom's site), and then has 1 C at 1.08 Å, while one other H atom moves 0.8 Å. At a charge of −1, one H atom nearby moves 1.6 Å, into the empty site (so that the vacancy is then on that atom's site), and then has 1 C at 1.08 Å, and one H and one O have formed a bond of 1.04 Å.", "At a charge of −1, DD-RSH-CAM leaves a force of 1.9 eV/Å, net of any in the perfect cell, on an atom, so that state might gain up to some tenths of an eV by relaxing.", "At a charge of −1 at least one starting structure didn't settle, or rearranged the whole cell, and is left out. It didn't settle on every site, so a lower one may have been missed.", "At a charge of 0 and −1 the vacancy has moved from the site that is named to a neighbouring one, which may be of another kind. Only the nearest neighbours are listed, so longer bonds may be left out.", "The remaining notes are on the crystal's structure and ground state.", "Its volume ends 7% smaller and its cell's b ends 7% shorter than in the measured structure from which it began. The calculation leaves out thermal and zero-point expansion."], "on_the_method": {"known_error": "This sort of defect wasn't checked systematically, but donors' levels deeper than 0.1 eV were 0.4 eV from measured ones on average, and anion vacancies' 0.2 eV."}}, "run_times": {"this_property": ["Our DFT code, r²SCAN DFPT permittivity and Born charges with their ground state (31 atoms, 30 k-points, further k-points of its own for the field's response): 20 s on 16 vCPUs (Intel Xeon).", "Our DFT code, RPA@r²SCAN dielectric matrix at one q-point with its ground state (31 atoms, 4 k-points, 1,307 empty bands, 150 eV screening cutoff): 80 s on 16 vCPUs (Intel Xeon).", "Our DFT code, DD-RSH-CAM single point (31 atoms, 24 k-points): 95 s on 16 vCPUs (Intel Xeon).", "Our DFT code, DD-RSH-CAM's screened stand-in single point with band energies (31 atoms, 24 k-points, bands at 1 k-point): 1.8 min on 16 vCPUs (Intel Xeon).", "Our DFT code, r²SCAN single point (31 atoms, 30 k-points): 12 s on 4 vCPUs (AMD EPYC).", "Our DFT code, r²SCAN single point (31 atoms, 144 k-points): 13 s on 16 vCPUs (AMD EPYC).", "Our DFT code, r²SCAN single point with band energies, 2 runs (31 atoms, 30 k-points): 7 s (bands at 29 k-points) and 16 s (bands at 129 k-points) on 16 vCPUs (AMD EPYC).", "Our DFT code, HSE06 single point with band energies (31 atoms, 24 k-points, bands at 1 k-point): 2.2 min on 16 vCPUs (Intel Xeon).", "Our DFT code, r²SCAN single point with band energies (31 atoms, 72 k-points, bands at 4 k-points): 10 s on 16 vCPUs (Intel Xeon).", "Our DFT code, r²SCAN DFPT Γ-point phonons, permittivity and Born charges with their ground state (31 atoms, 30 k-points, further k-points of its own for the field's response): 81 s on 16 vCPUs (Intel Xeon).", "pydefect, finite-size charge corrections, 15 runs: 2 to 3 s each on 4 vCPUs, summing to 32 s.", "Its runs, timed or not, include those on the perfect crystal, and the semilocal search for the defect's structures."]}}